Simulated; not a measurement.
{"film": "W", "face": "W(110)", "precursor": "W((CH3)3CN)2(N(CH3)2)2", "co_reactants": ["O3", "H2"], "about": "A calculated cycle of thermal atomic layer deposition (ALD), in growth on one face of the film itself, so it says nothing of nucleation on another material. Its values are calculated, and use a measurement only where they say so. The precursor and the process may never have been tried, and volatility wasn't calculated. * marks an adsorbed species, (g) a gas and (s) a solid. Formulas show which atoms are joined, and no multiple bonds.", "caveat": "In rev-vdW-DF2's tests of this slab with Cl, CO and an adatom, a finer k-mesh than the energies' moved an energy of adsorption by up to 0.04 eV (2.1%), a wider cell (where the site was the same) by 0.010 eV (0.5%), and more held layers by 0.02 eV (0.8%), where the percentages are of those energies' mean size.", "series": ["Thermal ALD on W(110) with O3 and then H2, in which the metal's precursor changes", "Thermal ALD on W(110) from W((CH3)3CN)2(N(CH3)2)2, in which the co-reactant changes", "Thermal ALD from W((CH3)3CN)2(N(CH3)2)2 and O3 and then H2, in which the film or its face changes"], "conditions": "W((CH3)3CN)2(N(CH3)2)2 at 10 Pa for 2 s, then O3 at 100 Pa for 10 s, then H2 at 100 Pa for 10 s, each followed by 5 s in vacuum.", "method": {"slab": "The slab was cut from the crystal at rev-vdW-DF2's lattice (a = 3.172 Å), and is 6.7 Å thick, with its lowest 50% of atoms held.", "dft": "Plane-wave PAW DFT in our DFT code. Each adsorbed fragment and each step was calculated alone on a slab about 11 to 14 Å wide. Learned potentials proposed poses and paths, and rev-vdW-DF2 gave the structures and the adsorbates' harmonic vibrations. r²SCAN+rVV10, optB88-vdW and RPBE are single points on those. optB88-vdW is close kin to rev-vdW-DF2, so their agreement shows little. RPBE has no dispersion, and can leave a molecule unbound on those structures, which acts as a false barrier to its landing, so its kinetics means little for bulky precursors.", "network": "The steps were listed by rule: the loss of each ligand, the scissions of small fragments, chosen transfers of H and of ligands, and the ways to volatile products. A step outside that list may be faster. A metal complex or silane that any of our cycles doses is taken only in the pose in which it lands, even where a step makes it on the face. Some have a form that is lower by 0.2 to about 2 eV, so such a step can be far too slow. A larger ligand breaks down only by the one or two routes that a rough search with the learned potential PET-MAD found easiest, and takes H in one order. That choice matters: for one Ru precursor, adding other cycles' carbon fragments cut the growth 7 to 600 times, and the precursor's own deposition thousands of times.", "rates": "Harmonic transition-state theory, on the adsorbates' own modes less a saddle's lowest, with those under 50 cm⁻¹ raised to that, and ideal gases with their full entropy. There's no tunnelling, and equivalent paths count once. Diffusion and a molecule's landing in its adsorbed state are assumed to have no barrier. An atom joins or leaves a solid, with no barrier, as a bare adatom. On a flat face a lone one usually lies well above the solid, so the last ligand may leave more easily at a real step or island. A metal atom can also do so with one of the face's O, as at a kink, and in a further run with one halogen. Either can give etching, which may or may not be real. Where DFT's layers of a compound film's own elements, or of Al or Zn, gather into islands, atoms also pass straight between those and the solids, which can speed etching as well as growth, though a step's values are a lone adatom's. Other atoms first have to leave theirs.", "simulation": "Our own mean-field rate equations, with 15 sites a nm² and nothing fitted to measurements, ran from the clean face for up to 100 cycles. Residues can go on building up for thousands, so even a growth that isn't marked as still changing may later fall, or stop. By-products never return, one with a metal, Si or B but no C or H leaves no faster than its vapour pressure in that functional allows (where it isn't also a reactant, and the calculated solids and 100 Pa of O2 can make it up; RPBE's is often many powers of ten above the others', and can give false etching), and the face keeps its structure. In a cycle, residues stay on top and block the face, and a solid that their chemical potentials favour is only noted. The precursor was also run by itself, on the steps that all its cycles on this face share, and once more with its metal's carbides, nitrides, oxides and phosphides free to grow and one atomic layer of the film within reach. Any carbon of its own can also become graphite, with no barrier, in a third such run, and in no other. In those three its own O, and its N except on a nitride, are crowded as its other fragments are. No other solid has a surface of its own, so the model can miss the growth of an oxide that ends a real window. The cycles ended sooner only where they repeated exactly, or were very slow to integrate. Any others are marked as still changing if their deposit varied by over 5% plus 0.005 atoms a nm² in the last 30, unless they swing. A swing's mean can depend on the time steps. Bare foreign adatoms that are under 1e-20 a site name no solid, unless the face also holds islands of them, or bare carbon chains.", "crowding": "A fragment's binding weakens as in DFT's layers of it, or of one with the same two or more atoms other than H, and steeply beyond the densest, which a small cell can make too sharp for a large ligand. Any other, and NH3, is raised by the layer's spreading pressure times its van der Waals footprint, and if it's volatile by at most its binding. Any attraction in DFT's layers is left out, unless single atoms gather into islands. A gas with a calculated vapour pressure counts as volatile above 1e-4 Pa, a sharp switch that can itself start or stop the growth. Only this cycle's own layers lend their curves, so another cycle on this face may crowd the same fragment differently. A molecule that may lie on top of the layer takes almost no room, so one that evaporates slowly can pile up past a layer. A metal complex's saddle is raised as its reactants are, and any other by the mean of its two sides. There are no hydrogen bonds between unlike species, so NH3 and H2O are hindered too much. In 5678 of our rev-vdW-DF2 calculations of a fragment or a saddle in a layer of another, made after this rule was chosen, the mean rise was 0.52 eV, and 0.80 eV by this rule, whose mean error was 0.50 eV (77% of the rises' mean size). 40% of those layers were of O, CO, Cl or F, and 75% on pure metals. A full layer can jam, since a step's products need their whole size in it, which can give a false lack of growth. Growth can be very sensitive to those sizes: making one residue 7% smaller cut one cycle's a hundredfold, and giving fragments that differ only in H their own sizes, in place of one, moved some onsets by over 200 K, in several functionals alike. The model also assumes that H crowds only H, that bare metal atoms crowd only each other, that a co-reactant's own O, N, halogen, Si, B, Al or Zn species crowd only each other (but for O beside a halide or oxide precursor), and that all the rest crowd each other. In DFT's layers those groups do crowd each other. The assumption stands in for a real layer's defects and for reactions on top of it, so the groups' amounts can add up to more than a real face holds. One further run has a single group. Where a layer was calculated in two cells, and its lone fragment binds more strongly in the wider one than in the narrower, that gain is left out, as is any smaller repulsion."}, "checks_against_measurements": ["This model missed our pass mark against published processes (70% of each outcome right, and temperatures within 50 K, better than guessing their median and 75% in order). So did an earlier version, whose cases guided its changes. It ran at its own doses, on flat faces, and is fitted to no case, but wasn't built blind to any. Growth counted, self-limited or not, at any temperature that the paper tried, unless one foreign solid stayed favoured. The figures are rev-vdW-DF2's. Its new cases are too few for a pass. Of 6 processes that grew the metal, it grew it in 3, but all of those are just old cases with one more dose. In 6 that grew an oxide or a nitride, it grew no metal, but nothing else either. For 7 precursors, its temperatures of decomposition were a mean 219 K from the published ones (42% of the absolute temperature; +162 K with its sign), or 120 K (23%; +40 K) if their carbon can become graphite, against 85 K for guessing their median. Many of the published ones are only upper bounds, and one is disputed. On the old cases, which are no test of the changes, it grew the metal in 19 of the 24 that did (RPBE in 4, and rev-vdW-DF2 in 2 if every adsorbate crowds every other), and wrongly in 3 of the 11 that didn't. It was off by 78 K (16%; +58 K) in 18 lowest reported temperatures of growth, against 47 K for guessing, and by 267 K (50%; +255 K) in 8 of decomposition, or 126 K (24%; +37 K) with graphite, against 86 K. Temperatures outside 50 to 650 °C count as those ends, and without graphite 9 of the 15 precursors didn't decompose below 650 °C. Most of the processes that grew the metal burn the ligands of Ru, Rh or Ir, and none confirms the model's growth from a chloride, or of a silicide or an aluminide.", "The model also missed our pass mark on published processes for Co, Cu, Ni, Pt, W and four nitrides, with no silicide or aluminide among them. They were listed beforehand, but the model was then changed after runs on closely related cycles, and a few weren't calculated. In rev-vdW-DF2 it grew the metal in 13 of 15 that did (7 if every adsorbate crowds every other, and 4 in RPBE), though two of those were only a Cu precursor's own decomposition. The count stayed at 13 until more of nitrogen's steps were added, which made it 14, but that came after these results had been seen, so the gain is no test. It grew the metal in just 2 of 12 more that had been set aside as poorer tests. It grew a conducting nitride in 2 of 10 that did, and only from 450 °C. Of 28 that gave an oxide, another nitride or nothing, it wrongly grew the conductor in 11 (4 with that crowding), and nothing in 14. With O₂ or O₃ as the only co-reactant, all 12 processes of Co, Cu, Ni and W really gave oxides, but it gave the metal in 7. It was off by a mean 122 K (23% of the absolute temperature; +89 K with its sign) in 11 lowest reported temperatures of growth, most of all on the nitrides, against 79 K for guessing their median. In 11 temperatures of decomposition, many only bounds and none on Cu or Ni, it was off by 264 K (51%; +264 K), or 135 K (26%; +84 K) with graphite, against 66 K. Those figures count as 650 °C the 2 that didn't grow below that, and the 7 that didn't decompose (1 with graphite).", "Against the tabulated enthalpies of 26 whole reactions of 12 precursors (halides, carbonyls and RuO₄), for each molecule of precursor, the mean absolute error was 1.57 eV (47% of the mean size) in rev-vdW-DF2, 1.59 (47%) in r²SCAN+rVV10, 1.94 (57%) in optB88-vdW and 1.76 (52%) in RPBE. Every one was too far uphill in every method, so the methods' spread doesn't show this error. VASP repeated three of them in all but RPBE, and was a further 0.05 to 0.36 eV uphill (2% to 13% of the error). In rev-vdW-DF2, 93 differences between them of over 0.3 eV (5.1 on average) were 15% off, and 95% had the right sign. So rev-vdW-DF2 missed our pass mark (0.5 eV and 15%). For 3 that burn two precursors' ligands, the mean absolute error was 5.53 eV (8.9% of the mean size) in rev-vdW-DF2, 4.46 (7.1%) in r²SCAN+rVV10, 5.67 (9.1%) in optB88-vdW and 4.88 (7.8%) in RPBE. So rev-vdW-DF2 missed our pass mark (the same).", "Against 15 barriers of small molecules on Ru, Rh, Ir and NiAl, derived from measurements (three are those of functionals that match molecular beams, one of them RPBE), the mean absolute error was 0.41 eV (46% of the mean size) in rev-vdW-DF2, 0.50 (55%) in r²SCAN+rVV10, 0.35 (39%) in optB88-vdW and 0.16 (18%) in RPBE. On average rev-vdW-DF2 put the 7 from the gas 0.56 eV (77%) too low, the 5 splittings on the surface 0.29 eV (31%) too low and the 3 recombinations 0.28 eV (22%) too high. In rev-vdW-DF2, 29 differences between them of over 0.2 eV (0.87 on average) were 58% off, and 86% had the right sign. So rev-vdW-DF2 missed our pass mark (0.2 eV and 25%, with differences under 50% off and 85% right in sign). RPBE met it. Trends between faces are barely tested. No measured case had a halogen, a precursor or a large ligand, or was on Mo or a silicide.", "Against 9 binding energies of H, O and small molecules on Ru, Rh and Ir, derived from measurements, the mean absolute error was 0.33 eV (29% of the mean size) in rev-vdW-DF2, 0.49 (43%) in r²SCAN+rVV10, 0.33 (29%) in optB88-vdW and 0.29 (25%) in RPBE. In rev-vdW-DF2, all of them were too strong. RPBE's error is mostly that of NH₃ and two alkanes, which it binds too weakly or not at all. In rev-vdW-DF2, 7 differences between them of over 0.2 eV (0.61 on average) were 25% off, and 100% had the right sign. So rev-vdW-DF2 missed our pass mark (0.2 eV and 25%, with differences under 50% off and 85% right in sign). Trends between faces are barely tested. No measured case had a halogen, a precursor or a large ligand, or was on Mo or a compound."], "this_network": {"fragments": 101, "steps": {"with a saddle": 186, "with no saddle on their lowest proposed path": 3, "with an estimated top": 2, "dropped, since a fragment of theirs falls apart by itself": 1}, "layers": 18}, "how_steps_are_given": "Each functional's list is the reaction energy and the barrier (electronic, in eV), and log10 of the rate constant per second at 200, 300 and 400 °C. All are for the bare face, and count from reactants that lie apart, so crowding changes them. A rate is the constant times each reactant's coverage, and a landing's is for one site at its dose's pressure. The bonds and the prefactor are rev-vdW-DF2's, and the prefactor goes with the electronic barrier at 300 °C. The lists of fastest steps rank only scissions, chosen transfers and desorption, and not additions or most other reverse steps, which may be faster.", "cycle": {"simulation": "rev-vdW-DF2's at 475 °C", "outcome": "self-limited growth", "its last cycle's balance for each W atom, to two figures, without traces but with side reactions, which an endless supply of gas can make huge": "W((CH3)3CN)2(N(CH3)2)2(g) + 5.6e+07 O3(g) → W(s) + 8 CO2(g) + 3.9 CO(g) + 2.5 H2(g) + 2 N2(g) + 8.3e+07 O2(g) + 12 H2O(g)", "route": "One closed route along that cycle's net flows, for one unit of W. Others run beside it, so its net reaction needn't be the balance. On balance this route takes up no H2.", "net": {"reaction": "W((CH3)3CN)2(N(CH3)2)2(g) + 12 O3(g) → W(s) + 12 CO(g) + 15 H2(g) + 2 N2(g) + 12 O2(g)", "electronic energy, and free energy at 200, 300 and 400 °C with each gas at 1 bar, in eV": {"rev-vdW-DF2": [-18.57, -40.81, -44.71, -48.6], "r²SCAN+rVV10": [-22.25, -44.49, -48.39, -52.28], "optB88-vdW": [-19.99, -42.24, -46.13, -50.02], "RPBE": [-22.86, -45.1, -49.0, -52.89]}, "agreement": "The functionals agree on the sign at 300 °C, where they differ by up to 4.29 eV, or 9% of its mean size.", "by_other_methods": {"about": "Enthalpy at 298 K, partly from measurement. The gases and the solid's free atoms are in each method, in Gaussians, with rev-vdW-DF2's vibrations. The atoms condense by their elements' measured enthalpies of sublimation (CRC Handbook, 2000), and a compound forms from its elements in rev-vdW-DF2. It has no spin–orbit coupling, whose lowering of a heavy atom would put deposition further downhill. No rate or simulation uses it. Against the tabulated enthalpies of 12 reductions of gaseous halides and oxides by H₂, the mean absolute error was 0.46 eV (20% of the mean size) in ωB97M-V, 0.55 (23%) in ωB97M(2) and 0.35 (15%) in CCSD(T). So ωB97M-V missed our pass mark (0.5 eV and 15%). On the 26 reactions by which the slabs' methods were checked, the mean absolute error was 0.72 eV (21% of the mean size) in ωB97M-V, 0.85 (25%) in ωB97M(2) and 0.32 (9.4%) in CCSD(T). On the 3 that burn ligands, the mean absolute error was 1.68 eV (2.7% of the mean size) in ωB97M-V, 1.68 (2.7%) in ωB97M(2) and 0.32 (2.1%) in CCSD(T) (on the 1 that gave a value). No scored case had Rh or Ir.", "enthalpy_at_25_°C_eV": {"ωB97M-V": -33.79, "ωB97M(2)": -32.77}}}, "doses": [{"dose": "W((CH3)3CN)2(N(CH3)2)2", "sum": "W((CH3)3CN)2(N(CH3)2)2(g) + 12 O* → W(s) + 12 CO(g) + 15 H2(g) + 2 N2(g)", "steps": [{"step": "W((CH3)3CN)2(N(CH3)2)2(g) → W((CH3)3CN)2(N(CH3)2)2*", "rev-vdW-DF2": [-4.58, 0.0, 3.6, 3.6, 3.5], "r²SCAN+rVV10": [-5.2, 0.0, 3.6, 3.6, 3.5], "optB88-vdW": [-4.61, 0.0, 3.6, 3.6, 3.5], "RPBE": [-0.61, 0.0, -0.2, -1.4, -2.1]}, {"step": "W((CH3)3CN)2(N(CH3)2)2* → W((CH3)3CN)2(N(CH3)2)* + N(CH3)2*", "rev-vdW-DF2": [-0.97, 0.19, 12.0, 12.3, 12.5], "r²SCAN+rVV10": [-1.11, 0.18, 12.1, 12.4, 12.6], "optB88-vdW": [-0.86, 0.2, 11.9, 12.2, 12.5], "RPBE": [-1.41, 0.0, 13.0, 13.1, 13.1], "bonds_at_the_saddle": "W–N 3.57 Å", "log10_prefactor": 14.0}, {"step": "W((CH3)3CN)2(N(CH3)2)* → W((CH3)3CN)2* + N(CH3)2*", "rev-vdW-DF2": [-0.44, 0.96, 2.8, 4.5, 5.7], "r²SCAN+rVV10": [-0.4, 1.01, 2.3, 4.1, 5.3], "optB88-vdW": [-0.46, 1.0, 2.4, 4.1, 5.4], "RPBE": [-0.55, 1.39, -1.8, 0.7, 2.5], "bonds_at_the_saddle": "W–N 2.59 Å", "log10_prefactor": 12.9}, {"step": "W((CH3)3CN)2* → W(CH3C(CH2)(CH3)N)((CH3)3CN)* + H*", "rev-vdW-DF2": [-0.76, 0.68, 6.2, 7.1, 7.8], "r²SCAN+rVV10": [-1.08, 0.5, 8.2, 8.8, 9.2], "optB88-vdW": [-0.46, 0.98, 3.1, 4.5, 5.6], "RPBE": [0.06, 1.5, -2.4, 0.0, 1.7], "bonds_at_the_saddle": "C–H 1.41 Å", "log10_prefactor": 13.2}, {"step": "W(CH3C(CH2)(CH3)N)((CH3)3CN)* → W((CH3)3CN)* + CH3C(CH2)(CH3)N*", "rev-vdW-DF2": [-0.15, 0.86, 5.2, 6.9, 8.0], "r²SCAN+rVV10": [-0.23, 1.01, 3.6, 5.5, 6.9], "optB88-vdW": [-0.17, 0.74, 6.5, 7.9, 8.9], "RPBE": [-0.37, 0.4, 10.2, 10.9, 11.5], "bonds_at_the_saddle": "W–C 3.19 Å", "log10_prefactor": 14.5}, {"step": "W((CH3)3CN)* → W(CH3C(CH2)(CH3)N)* + H*", "rev-vdW-DF2": [-0.2, 0.68, 6.5, 7.6, 8.3], "r²SCAN+rVV10": [-0.3, 0.7, 6.3, 7.4, 8.2], "optB88-vdW": [-0.15, 0.75, 5.8, 7.0, 7.8], "RPBE": [-0.17, 0.72, 6.1, 7.2, 8.0], "bonds_at_the_saddle": "C–H 1.49 Å", "log10_prefactor": 13.5}, {"step": "W(CH3C(CH2)(CH3)N)* → W* + CH3C(CH2)(CH3)N*", "rev-vdW-DF2": [-0.29, 0.15, 11.0, 11.3, 11.5], "r²SCAN+rVV10": [-0.36, 0.14, 11.1, 11.4, 11.6], "optB88-vdW": [-0.22, 0.16, 10.8, 11.1, 11.4], "RPBE": [-0.25, 0.21, 10.4, 10.8, 11.0], "bonds_at_the_saddle": "W–C 2.58 Å", "log10_prefactor": 12.6}, {"step": "CH3C(CH2)(CH3)N* → CH3C(CH3)N* + CH2*", "times": "2", "rev-vdW-DF2": [-0.38, 0.55, 8.2, 9.2, 9.8], "r²SCAN+rVV10": [-0.45, 0.53, 8.4, 9.3, 9.9], "optB88-vdW": [-0.34, 0.59, 7.8, 8.8, 9.5], "RPBE": [-0.37, 0.59, 7.7, 8.7, 9.5], "bonds_at_the_saddle": "C–C 2.09 Å", "log10_prefactor": 14.0}, {"step": "CH3C(CH3)N* → CH3C(CH2)N* + H*", "times": "2", "rev-vdW-DF2": [-0.7, 0.57, 8.0, 8.9, 9.5], "r²SCAN+rVV10": [-0.9, 0.59, 7.8, 8.7, 9.3], "optB88-vdW": [-0.58, 0.65, 7.2, 8.2, 8.9], "RPBE": [-0.59, 0.64, 7.3, 8.3, 9.0], "bonds_at_the_saddle": "C–H 1.54 Å", "log10_prefactor": 13.9}, {"step": "CH3C(CH2)N* → CH3C(CH)N* + H*", "times": "2", "rev-vdW-DF2": [-0.54, 0.35, 10.4, 10.9, 11.2], "r²SCAN+rVV10": [-0.64, 0.35, 10.4, 10.9, 11.3], "optB88-vdW": [-0.54, 0.39, 10.0, 10.6, 11.0], "RPBE": [-0.55, 0.37, 10.2, 10.7, 11.1], "bonds_at_the_saddle": "C–H 1.53 Å", "log10_prefactor": 14.0}, {"step": "CH3C(CH)N* → CH3CN* + CH*", "times": "2", "rev-vdW-DF2": [-0.93, 0.64, 7.1, 8.2, 8.9], "r²SCAN+rVV10": [-1.23, 0.55, 8.1, 9.0, 9.6], "optB88-vdW": [-0.84, 0.73, 6.1, 7.3, 8.2], "RPBE": [-0.96, 0.71, 6.3, 7.6, 8.4], "bonds_at_the_saddle": "C–C 1.91 Å", "log10_prefactor": 13.8}, {"step": "N(CH3)2* → CH3NCH2* + H*", "times": "2", "rev-vdW-DF2": [-0.93, 0.49, 8.7, 9.4, 9.9], "r²SCAN+rVV10": [-1.16, 0.49, 8.6, 9.3, 9.8], "optB88-vdW": [-0.8, 0.57, 7.8, 8.7, 9.3], "RPBE": [-0.86, 0.54, 8.1, 8.9, 9.5], "bonds_at_the_saddle": "C–H 1.47 Å", "log10_prefactor": 13.7}, {"step": "CH3NCH2* → CH3NCH* + H*", "times": "2", "rev-vdW-DF2": [-0.7, 0.27, 11.2, 11.6, 11.9], "r²SCAN+rVV10": [-0.89, 0.28, 11.1, 11.5, 11.8], "optB88-vdW": [-0.64, 0.3, 11.0, 11.4, 11.7], "RPBE": [-0.67, 0.29, 11.0, 11.4, 11.7], "bonds_at_the_saddle": "C–H 1.63 Å", "log10_prefactor": 14.0}, {"step": "CH3NCH* → CH3N* + CH*", "times": "2", "rev-vdW-DF2": [-1.26, 0.59, 7.2, 8.2, 8.9], "r²SCAN+rVV10": [-1.36, 0.69, 6.2, 7.4, 8.2], "optB88-vdW": [-1.29, 0.53, 7.8, 8.7, 9.4], "RPBE": [-1.3, 0.57, 7.4, 8.4, 9.1], "bonds_at_the_saddle": "C–N 2.00 Å", "log10_prefactor": 13.4}, {"step": "CH3CN* → CH2CN* + H*", "times": "2", "rev-vdW-DF2": [0.31, 0.92, 4.6, 6.1, 7.1], "r²SCAN+rVV10": [0.25, 0.96, 4.1, 5.7, 6.8], "optB88-vdW": [0.38, 1.0, 3.7, 5.4, 6.5], "RPBE": [0.41, 1.05, 3.2, 4.9, 6.1], "bonds_at_the_saddle": "C–H 1.59 Å", "log10_prefactor": 14.1}, {"step": "CH2CN* → CHCN* + H*", "times": "2", "rev-vdW-DF2": [-0.27, 0.78, 6.0, 7.2, 8.1], "r²SCAN+rVV10": [-0.45, 0.71, 6.8, 7.9, 8.6], "optB88-vdW": [-0.16, 0.89, 4.8, 6.2, 7.2], "RPBE": [-0.13, 0.92, 4.5, 6.0, 7.0], "bonds_at_the_saddle": "C–H 1.43 Å", "log10_prefactor": 14.1}, {"step": "CHCN* → CN* + CH*", "times": "2", "rev-vdW-DF2": [-1.27, 0.35, 9.8, 10.4, 10.8], "r²SCAN+rVV10": [-1.48, 0.36, 9.7, 10.3, 10.8], "optB88-vdW": [-1.31, 0.33, 10.0, 10.6, 11.0], "RPBE": [-1.34, 0.35, 9.8, 10.4, 10.8], "bonds_at_the_saddle": "C–C 1.94 Å", "log10_prefactor": 13.5}, {"step": "CH3N* → CH2N* + H*", "times": "2", "rev-vdW-DF2": [-0.19, 0.52, 8.1, 8.8, 9.3], "r²SCAN+rVV10": [-0.3, 0.49, 8.4, 9.1, 9.6], "optB88-vdW": [-0.13, 0.6, 7.2, 8.1, 8.7], "RPBE": [-0.11, 0.62, 7.0, 7.9, 8.6], "bonds_at_the_saddle": "C–H 1.56 Å", "log10_prefactor": 13.4}, {"step": "CH2N* → HCN* + H*", "times": "2", "rev-vdW-DF2": [-0.84, 0.38, 10.5, 10.9, 11.3], "r²SCAN+rVV10": [-1.12, 0.27, 11.6, 11.9, 12.1], "optB88-vdW": [-0.72, 0.49, 9.3, 10.0, 10.5], "RPBE": [-0.79, 0.45, 9.7, 10.3, 10.7], "bonds_at_the_saddle": "C–H 1.45 Å", "log10_prefactor": 14.3}, {"step": "HCN* → CH* + N*", "times": "2", "rev-vdW-DF2": [-0.8, 0.97, 3.3, 5.0, 6.3], "r²SCAN+rVV10": [-0.92, 1.04, 2.6, 4.5, 5.8], "optB88-vdW": [-0.84, 0.92, 3.9, 5.5, 6.7], "RPBE": [-0.83, 0.98, 3.2, 5.0, 6.2], "bonds_at_the_saddle": "C–N 2.00 Å", "log10_prefactor": 13.6}, {"step": "CN* → C* + N*", "times": "2", "rev-vdW-DF2": [-0.63, 1.5, -2.3, 0.4, 2.3], "r²SCAN+rVV10": [-0.75, 1.57, -3.1, -0.3, 1.8], "optB88-vdW": [-0.63, 1.48, -2.1, 0.6, 2.5], "RPBE": [-0.54, 1.49, -2.2, 0.5, 2.4], "bonds_at_the_saddle": "C–N 1.85 Å", "log10_prefactor": 13.6}, {"step": "CH2* → CH* + H*", "times": "2", "rev-vdW-DF2": [-0.88, 0.18, 11.9, 12.1, 12.2], "r²SCAN+rVV10": [-1.08, 0.09, 12.8, 12.9, 12.9], "optB88-vdW": [-0.86, 0.22, 11.4, 11.7, 11.9], "RPBE": [-0.92, 0.15, 12.2, 12.3, 12.5], "bonds_at_the_saddle": "C–H 1.46 Å", "log10_prefactor": 13.7}, {"step": "CH* → C* + H*", "times": "10", "rev-vdW-DF2": [0.11, 1.28, 0.6, 2.8, 4.4], "r²SCAN+rVV10": [0.01, 1.27, 0.7, 2.9, 4.4], "optB88-vdW": [0.17, 1.33, 0.1, 2.3, 4.0], "RPBE": [0.25, 1.32, 0.2, 2.5, 4.1], "bonds_at_the_saddle": "C–H 1.58 Å", "log10_prefactor": 14.1}, {"step": "C* + O* → CO*", "times": "12", "rev-vdW-DF2": [1.85, 2.49, -13.0, -8.4, -5.2], "r²SCAN+rVV10": [2.06, 2.76, -15.9, -10.8, -7.2], "optB88-vdW": [1.81, 2.45, -12.6, -8.0, -4.9], "RPBE": [1.53, 2.36, -11.6, -7.2, -4.2], "bonds_at_the_saddle": "C–O 1.88 Å", "log10_prefactor": 13.5}, {"step": "CO* → CO(g)", "times": "12", "rev-vdW-DF2": [2.05, 2.05, -5.1, -1.4, 1.2], "r²SCAN+rVV10": [2.33, 2.33, -8.1, -3.9, -1.0], "optB88-vdW": [1.95, 1.95, -4.0, -0.5, 1.9], "RPBE": [1.52, 1.52, 0.5, 3.2, 5.1], "log10_prefactor": 16.6}, {"step": "2 H* → H2*", "times": "15", "rev-vdW-DF2": [1.03, 1.07, 2.5, 4.6, 6.0], "r²SCAN+rVV10": [1.21, 1.23, 0.6, 3.0, 4.8], "optB88-vdW": [1.0, 1.05, 2.8, 4.7, 6.1], "RPBE": [1.01, 1.06, 2.7, 4.7, 6.1], "bonds_at_the_saddle": "H–H 1.05 Å", "log10_prefactor": 14.0}, {"step": "H2* → H2(g)", "times": "15", "rev-vdW-DF2": [0.43, 0.43, 10.3, 11.0, 11.5], "r²SCAN+rVV10": [0.58, 0.58, 8.8, 9.7, 10.4], "optB88-vdW": [0.37, 0.37, 11.0, 11.5, 11.9], "RPBE": [0.25, 0.25, 12.2, 12.6, 12.8], "log10_prefactor": 14.8}, {"step": "2 N* → N2*", "times": "2", "rev-vdW-DF2": [2.17, 2.52, -13.3, -8.6, -5.3], "r²SCAN+rVV10": [2.31, 2.74, -15.6, -10.6, -7.0], "optB88-vdW": [2.24, 2.54, -13.4, -8.8, -5.5], "RPBE": [2.15, 2.49, -12.9, -8.3, -5.1], "bonds_at_the_saddle": "N–N 1.79 Å", "log10_prefactor": 13.5}, {"step": "N2* → N2(g)", "times": "2", "rev-vdW-DF2": [1.7, 1.7, -1.6, 1.5, 3.6], "r²SCAN+rVV10": [2.02, 2.02, -5.1, -1.4, 1.2], "optB88-vdW": [1.55, 1.55, 0.0, 2.8, 4.8], "RPBE": [0.9, 0.9, 6.9, 8.5, 9.7], "log10_prefactor": 16.4}, {"step": "W* → W(s)", "reaction_energy_eV": {"rev-vdW-DF2": -1.3, "r²SCAN+rVV10": -1.36, "optB88-vdW": -1.22, "RPBE": -1.2}}]}, {"dose": "O3", "sum": "12 O3(g) → 12 O2(g) + 12 O*", "steps": [{"step": "O3(g) → O2* + O*", "times": "12", "note": "No minimum was found for O3*, whose pieces stand for it.", "rev-vdW-DF2": [-7.22, 0.0, 5.1, 5.0, 5.0], "r²SCAN+rVV10": [-7.71, 0.0, 5.1, 5.0, 5.0], "optB88-vdW": [-7.33, 0.0, 5.1, 5.0, 5.0], "RPBE": [-6.45, 0.0, 5.1, 5.0, 5.0]}, {"step": "O2* → O2(g)", "times": "12", "rev-vdW-DF2": [1.62, 1.62, -0.9, 2.0, 4.0], "r²SCAN+rVV10": [1.41, 1.41, 1.3, 3.8, 5.5], "optB88-vdW": [1.65, 1.65, -1.2, 1.7, 3.7], "RPBE": [1.17, 1.17, 3.9, 5.9, 7.3], "log10_prefactor": 16.2}]}]}, "competing_reactions": {"fastest_steps_of_each_reactant_and_ligand": {"W((CH3)3CN)2(N(CH3)2)2*": [{"step": "W((CH3)3CN)2(N(CH3)2)2* → W((CH3)3CN)2(N(CH3)2)* + N(CH3)2*", "values": "as above"}, {"step": "W((CH3)3CN)2(N(CH3)2)2* → W(CH3C(CH2)(CH3)N)((CH3)3CN)(N(CH3)2)2* + H*", "rev-vdW-DF2": [-0.68, 0.55, 8.5, 9.3, 9.8], "r²SCAN+rVV10": [-0.81, 0.58, 8.1, 9.0, 9.6], "optB88-vdW": [-0.56, 0.64, 7.5, 8.5, 9.2], "RPBE": [-0.55, 0.68, 7.1, 8.2, 8.9], "bonds_at_the_saddle": "C–H 1.51 Å", "log10_prefactor": 14.1}, {"step": "W((CH3)3CN)2(N(CH3)2)2* → W((CH3)3CN)2(CH3NCH2)(N(CH3)2)* + H*", "rev-vdW-DF2": [-1.07, 0.54, 8.3, 9.1, 9.7], "r²SCAN+rVV10": [-1.29, 0.51, 8.5, 9.3, 9.8], "optB88-vdW": [-0.92, 0.7, 6.6, 7.7, 8.5], "RPBE": [-1.03, 0.88, 4.7, 6.1, 7.1], "bonds_at_the_saddle": "C–H 1.54 Å", "log10_prefactor": 13.8}, {"step": "W((CH3)3CN)2(N(CH3)2)2* → W((CH3)3CN)2(N(CH3)2)2(g)", "rev-vdW-DF2": [4.58, 4.58, -25.4, -16.9, -10.9], "r²SCAN+rVV10": [5.2, 5.2, -32.0, -22.3, -15.5], "optB88-vdW": [4.61, 4.61, -25.8, -17.2, -11.1], "RPBE": [0.61, 0.61, 13.0, 13.1, 13.1], "log10_prefactor": 23.4}], "H2*": [{"step": "H2* → 2 H*", "rev-vdW-DF2": [-1.03, 0.04, 13.0, 13.1, 13.0], "r²SCAN+rVV10": [-1.21, 0.02, 13.0, 13.1, 13.1], "optB88-vdW": [-1.0, 0.06, 12.9, 12.9, 12.9], "RPBE": [-1.01, 0.05, 13.0, 13.0, 13.0], "bonds_at_the_saddle": "H–H 1.05 Å", "log10_prefactor": 13.4}, {"step": "H2* → H2(g)", "values": "as above"}], "(CH3)3CN*": [{"step": "(CH3)3CN* → CH3C(CH2)(CH3)N* + H*", "rev-vdW-DF2": [-0.32, 0.85, 5.2, 6.5, 7.4], "r²SCAN+rVV10": [-0.48, 0.87, 5.0, 6.4, 7.3], "optB88-vdW": [-0.18, 0.95, 4.1, 5.6, 6.7], "RPBE": [-0.12, 0.98, 3.8, 5.3, 6.4], "bonds_at_the_saddle": "C–H 1.56 Å", "log10_prefactor": 14.0}, {"step": "(CH3)3CN* + O* → CH3C(CH2)(CH3)N* + OH*", "rev-vdW-DF2": [0.97, 1.61, -3.7, -0.9, 1.0], "r²SCAN+rVV10": [0.93, 1.66, -4.2, -1.4, 0.6], "optB88-vdW": [1.09, 1.7, -4.7, -1.7, 0.3], "RPBE": [1.17, 1.8, -5.7, -2.6, -0.4], "bonds_at_the_saddle": "C–H 1.56 Å, H–O 1.13 Å", "log10_prefactor": 13.2}], "N(CH3)2*": [{"step": "N(CH3)2* → CH3NCH2* + H*", "values": "as above"}]}, "the_precursor_alone": {"about": "One dose and purge of the precursor on the clean face at 400 °C, in rev-vdW-DF2's simulation.", "gases_given_off_less_taken_up_per_nm2": {"H2(g)": 11, "W((CH3)3CN)2(N(CH3)2)2(g)": -0.76, "N2(g)": 0.04, "CH3C(CH2)CH3(g)": 0.0084}, "left_on_each_nm2": {"C2*": 4.5, "N*": 2.9, "C*": 0.061}, "one_of_its_routes": "W((CH3)3CN)2(N(CH3)2)2(g) → W(s) + 15 H2(g) + 6 C2* + 4 N*", "steps": [{"step": "W((CH3)3CN)2(N(CH3)2)2(g) → W((CH3)3CN)2(N(CH3)2)2*", "values": "as above"}, {"step": "W((CH3)3CN)2(N(CH3)2)2* → W((CH3)3CN)2(N(CH3)2)* + N(CH3)2*", "values": "as above"}, {"step": "W((CH3)3CN)2(N(CH3)2)* → W((CH3)3CN)2* + N(CH3)2*", "values": "as above"}, {"step": "W((CH3)3CN)2* → W(CH3C(CH2)(CH3)N)((CH3)3CN)* + H*", "values": "as above"}, {"step": "W(CH3C(CH2)(CH3)N)((CH3)3CN)* → W((CH3)3CN)* + CH3C(CH2)(CH3)N*", "values": "as above"}, {"step": "W((CH3)3CN)* → W(CH3C(CH2)(CH3)N)* + H*", "values": "as above"}, {"step": "W(CH3C(CH2)(CH3)N)* → W* + CH3C(CH2)(CH3)N*", "values": "as above"}, {"step": "CH3C(CH2)(CH3)N* → CH3C(CH3)N* + CH2*", "times": "2", "values": "as above"}, {"step": "CH3C(CH3)N* → CH3C(CH2)N* + H*", "times": "2", "values": "as above"}, {"step": "CH3C(CH2)N* → CH3C(CH)N* + H*", "times": "2", "values": "as above"}, {"step": "CH3C(CH)N* → CH3CN* + CH*", "times": "2", "values": "as above"}, {"step": "N(CH3)2* → CH3NCH2* + H*", "times": "2", "values": "as above"}, {"step": "CH3NCH2* → CH3NCH* + H*", "times": "2", "values": "as above"}, {"step": "CH3NCH* → CH3N* + CH*", "times": "2", "values": "as above"}, {"step": "CH3CN* → CH2CN* + H*", "times": "2", "values": "as above"}, {"step": "CH2CN* → CHCN* + H*", "times": "2", "values": "as above"}, {"step": "CHCN* → CN* + CH*", "times": "2", "values": "as above"}, {"step": "CH3N* → CH2N* + H*", "times": "2", "values": "as above"}, {"step": "CH2N* → HCN* + H*", "times": "2", "values": "as above"}, {"step": "HCN* → CH* + N*", "times": "2", "values": "as above"}, {"step": "CN* → C* + N*", "times": "2", "values": "as above"}, {"step": "CH2* → CH* + H*", "times": "2", "values": "as above"}, {"step": "CH* → C* + H*", "times": "10", "values": "as above"}, {"step": "2 C* → C2*", "times": "6", "rev-vdW-DF2": [-0.17, 1.71, -4.8, -1.7, 0.5], "r²SCAN+rVV10": [-0.07, 1.87, -6.5, -3.1, -0.7], "optB88-vdW": [-0.24, 1.65, -4.1, -1.1, 1.0], "RPBE": [-0.37, 1.5, -2.5, 0.2, 2.2], "bonds_at_the_saddle": "C–C 2.04 Å", "log10_prefactor": 13.4}, {"step": "2 H* → H2*", "times": "15", "values": "as above"}, {"step": "H2* → H2(g)", "times": "15", "values": "as above"}, {"step": "W* → W(s)", "values": "as above"}]}, "by_thermodynamics": {"about": "Each reactant's most favourable overall reaction by itself or with the film, whatever its rate, among the calculated solids and this network's gases, by rev-vdW-DF2's free energy at 300 °C.", "W((CH3)3CN)2(N(CH3)2)2": {"reaction": "19 W(s) + W((CH3)3CN)2(N(CH3)2)2(g) → 4 W2N(s) + 12 WC(s) + 15 H2(g)", "electronic energy, and free energy at 200, 300 and 400 °C with each gas at 1 bar, in eV": {"rev-vdW-DF2": [-3.32, -14.01, -15.5, -17.01], "r²SCAN+rVV10": [-1.7, -12.39, -13.88, -15.39], "optB88-vdW": [-2.78, -13.46, -14.96, -16.47], "RPBE": [2.72, -7.97, -9.46, -10.97]}, "agreement": "The functionals agree on the sign at 300 °C, where they differ by up to 6.04 eV, or 45% of its mean size."}, "O3": {"reaction": "1.085 W(s) + O3(g) → 0.06383 W17O47(s)", "electronic energy, and free energy at 200, 300 and 400 °C with each gas at 1 bar, in eV": {"rev-vdW-DF2": [-10.59, -9.59, -9.39, -9.2], "r²SCAN+rVV10": [-11.29, -10.28, -10.08, -9.89], "optB88-vdW": [-11.06, -10.06, -9.86, -9.67], "RPBE": [-9.61, -8.6, -8.4, -8.21]}, "agreement": "The functionals agree on the sign at 300 °C, where they differ by up to 1.68 eV, or 18% of its mean size."}, "H2": "none"}, "decomposition_in_the_gas": {"method": "Single points in Gaussian bases in our DFT code, on PBE0-D3(BJ) structures, for the single steps that a search with the learned potential OrbMol-v2 found likeliest. Saddles have transition-state theory's rates, and bonds that break without one a ceiling, from rejoining at every collision. The rates are for 10 Pa of the vapour in 100 Pa of N2, and are forward ones alone, so less is lost where the products rejoin. Surfaces, chains and routes of several steps aren't counted, and can be far faster. Against 5 measured rates of silanes' and aluminium alkyls' eliminations at high pressure, the rates were off by a mean factor of 18.1 in ωB97M-V, 19.8 in PBE0-D3(BJ) and 86.0 in r²SCAN-D4. As free-energy barriers, in ωB97M-V, 8 differences between them of over 0.2 eV (0.68 on average) were 29% off, and 100% had the right sign. So ωB97M-V missed our pass mark (tenfold, with differences under 50% off and 85% right in sign). No transition metal's rate was checked, nor the slowing at low pressure. These rates aren't in the simulation.", "W((CH3)3CN)2(N(CH3)2)2": {"fastest_at_400_°C": "W((CH3)3CN)2(N(CH3)2)2 → W((CH3)3CN)2(CH3NCH2) + HN(CH3)2", "log10 of the calculated channels' forward rate per second at 200, 300 and 400 °C": {"ωB97M-V": [-10.3, -5.3, -1.9], "PBE0-D3(BJ)": [-10.3, -5.1, -1.4], "r²SCAN-D4": [-8.5, -3.5, -0.1], "ωB97M(2)": [-10.2, -5.3, -1.8]}}, "O3": {"fastest_at_400_°C": "O3 → O2 + O", "log10 of a ceiling on the calculated channels' forward rate per second at 200, 300 and 400 °C": {"ωB97M-V": [0.5, 1.8, 2.7], "PBE0-D3(BJ)": [0.5, 1.8, 2.7], "r²SCAN-D4": [-1.4, 0.2, 1.4], "ωB97M(2)": [0.3, 1.6, 2.5], "CCSD(T)": [-1.6, 0.1, 1.3]}}, "H2": {"fastest_at_400_°C": "H2 → 2 H", "log10 of a ceiling on the calculated channels' forward rate per second at 200, 300 and 400 °C": {"ωB97M-V": [-39.8, -31.6, -25.8], "PBE0-D3(BJ)": [-38.0, -30.1, -24.5], "r²SCAN-D4": [-39.4, -31.3, -25.6], "ωB97M(2)": [-39.8, -31.6, -25.8], "CCSD(T)": [-40.2, -31.9, -26.1]}}}}, "simulated_growth": {"about": "Simulated every 25 °C. Growth is the metal's atoms a nm² in the last cycle, and counts from 0.15. It's unlimited, as in chemical vapour deposition, if it's over 30 or if a dose of the precursor by itself still deposits over a quarter as much after 200 to 1,900 s of it, on the shared steps, which lack any traps or routes that this cycle's add. That deposit may then still be changing, by tenfold or more. What one reactant deposits otherwise is named at about that share, and etching is a net loss of the metal. Such rates assume an endless supply of gas. Self-limited growth needn't be saturated, since the cycle may clear the residues that stop a reactant by itself. A window is where growth is self-limited, the metal's share of the deposit is within 9 at.% of the film's, the precursor doesn't go on depositing with its residues, and no foreign solid is named. One is named only if it's favoured at the end of every dose (in unlimited growth, of the precursor's), among the elements and the incomplete set of compounds, nearly all binary, that were calculated. The face also has to hold over one atom a nm² of each of its foreign elements, even if only in whole ligands, so a solid may be favoured within a window too. Of several, the one that gains most for each of its atoms is named, though another may be more stable. All four functionals put every checked deposition from a halide, a carbonyl or RuO4 too far uphill, by about half of its enthalpy's mean size, so a lack of growth, or etching, may be false even where they agree.", "doubt": "The precursor's carbon has no sink in the model's main runs, so any that stays shuts the face, and limits the growth by assumption. A lack of deposition by the precursor alone, or a window's upper end, is therefore no sign that it's stable. In the other limit, if its carbon can also become graphite with no barrier, which may be too easy, the precursor alone first goes on depositing at 450 °C in rev-vdW-DF2. Only bare C atoms and chains become graphite, so any other fragments can jam the face, and delay that by over 100 K. Near or below the simulated amounts of O*, DFT's layers rebuild the face or react, so their saturation is unsure, and a real face may go on reacting.", "rev-vdW-DF2": {"outcomes": {"50 to 325 °C": "no growth of W, with solid W17O47 favoured", "350 to 450 °C": "no growth of W", "475 to 650 °C": "self-limited growth"}, "°C": [100, 150, 200, 250, 300, 350, 400], "W in a cycle": [0, 0, 0, 0, 0, 0.034, 0.052], "W from the precursor alone, with no sink for its carbon": [0, 0, 0, 0, 0, 0, 0], "W from the precursor alone, if its residues can form solids, and its carbon graphite, with no barrier": [0, 0, 0, 0, 0, 0, 0.022], "C left in broken ligands by its first dose": [12, 12, 11, 10, 10, 9.5, 9.0], "at_400_°C_where_the_cycles_give_no_growth": {"left_on_each_nm2": {"O*": 14, "N*": 7.2}}}, "r²SCAN+rVV10": {"outcomes": {"50 to 75 °C": "no growth of W, with solid W17O47 favoured", "100 to 125 °C": "no growth of W, with solid WO3 favoured", "150 to 375 °C": "no growth of W, with solid W17O47 favoured", "400 °C": "no growth of W, with solid WO2 favoured", "425 to 500 °C": "no growth of W", "525 to 650 °C": "self-limited growth"}, "°C": [100, 150, 200, 250, 300, 350, 400], "W in a cycle": [0, 0, 0, 0, 0, 0, 0.0096], "W from the precursor alone, with no sink for its carbon": [0, 0, 0, 0, 0, 0, 0], "W from the precursor alone, if its residues can form solids, and its carbon graphite, with no barrier": [0, 0, 0, 0, 0, 0, 0], "C left in broken ligands by its first dose": [11, 12, 11, 10, 10, 9.8, 9.5], "at_400_°C_where_the_cycles_give_no_growth": {"left_on_each_nm2": {"O*": 14, "N*": 7.4, "WO(N(CH3)2)*": 0.12}, "most_limiting_step": "2 N* → N2*, in the dose and purge of O3. Its barrier on the bare face is 2.74 eV. Made ten times faster both ways, it raises the growth a few cycles later from 0.0096 to 0.02, the most of 47 tried that pile up no residue. Over the last 20 of 200 more cycles the mean growth is 0.02 with that haste, and 0.0097 without."}}, "optB88-vdW": {"outcomes": {"50 to 325 °C": "no growth of W, with solid W17O47 favoured", "350 to 425 °C": "no growth of W", "450 to 650 °C": "self-limited growth"}, "°C": [100, 150, 200, 250, 300, 350, 400], "W in a cycle": [0, 0, 0, 0, 0, 0.031, 0.06], "W from the precursor alone, with no sink for its carbon": [0, 0, 0, 0, 0, 0, 0], "W from the precursor alone, if its residues can form solids, and its carbon graphite, with no barrier": [0, 0, 0, 0, 0, 0, 0.022], "C left in broken ligands by its first dose": [9.0, 12, 11, 10, 9.8, 9.5, 8.8], "at_400_°C_where_the_cycles_give_no_growth": {"left_on_each_nm2": {"O*": 14, "N*": 7.2}, "most_limiting_step": "2 N* → N2*, in the dose and purge of W((CH3)3CN)2(N(CH3)2)2. Its barrier on the bare face is 2.54 eV. Made ten times faster both ways, it raises the growth a few cycles later from 0.06 to 0.1, the most of 50 tried that pile up no residue. Over the last 20 of 200 more cycles the mean growth is 0.1 with that haste, and 0.06 without."}}, "RPBE": {"outcomes": {"50 to 125 °C": "no growth of W, with solid WO3 favoured", "150 °C": "no growth of W, with solid W17O47 favoured", "175 °C": "no growth of W, with solid WO3 favoured", "200 to 375 °C": "no growth of W, with solid W17O47 favoured", "400 to 650 °C": "no growth of W"}, "°C": [100, 150, 200, 250, 300, 350, 400], "W in a cycle": [0, 0, 0, 0, 0, 0, 0], "W from the precursor alone, with no sink for its carbon": [0, 0, 0, 0, 0, 0, 0], "W from the precursor alone, if its residues can form solids, and its carbon graphite, with no barrier": [0, 0, 0, 0, 0, 0, 0], "C left in broken ligands by its first dose": [1.1, 0.96, 1.1, 2.8, 2.0, 1.3, 0.81], "at_400_°C_where_the_cycles_give_no_growth": {"left_on_each_nm2": {"O*": 14, "N*": 4.4}, "most_limiting_step": "The face is still slowly filling with N, of which the doses remove less than they bring."}}, "rev-vdW-DF2, if every adsorbate crowds every other": {"50 to 150 °C": "no growth of W, with solid W17O47 favoured", "175 to 200 °C": "no growth of W, with solid C favoured", "225 to 650 °C": "no growth of W, with solid W17O47 favoured"}}, "one_simulated_cycle": {"about": "Cycle 24 of rev-vdW-DF2's simulation at 475 °C, on each nm². Only the largest amounts are given.", "doses": [{"dose": "W((CH3)3CN)2(N(CH3)2)2", "gases_given_off_less_taken_up": {"H2(g)": 3.7, "CO(g)": 0.98, "N2(g)": 0.5, "W((CH3)3CN)2(N(CH3)2)2(g)": -0.25, "CH3C(CH2)CH3(g)": 0.0056}, "left_after_its_purge": {"O*": 13, "N*": 5.8, "C2*": 0.95, "C*": 0.095}}, {"dose": "O3", "gases_given_off_less_taken_up": {"O2(g)": 21000000, "O3(g)": -14000000, "CO2(g)": 2.0}, "left_after_its_purge": {"O*": 17, "N*": 5.8}}, {"dose": "H2", "gases_given_off_less_taken_up": {"H2(g)": -3.1, "H2O(g)": 3.1}, "left_after_its_purge": {"O*": 14, "N*": 5.8}}]}, "simulated_window_up_to_400_°C": {"rev-vdW-DF2": "none", "r²SCAN+rVV10": "none", "optB88-vdW": "none", "RPBE": "none", "agreement": "No functional has one.", "rev-vdW-DF2, if every adsorbate crowds every other": "none", "solids_within_a_cycle": "At 475 °C rev-vdW-DF2 favours solid WC after W((CH3)3CN)2(N(CH3)2)2, by 0.25 eV an atom; and W17O47 after O3, by 1.75 eV an atom; and W17O47 after H2, by 0.04 eV an atom. The model keeps such atoms on top, for another dose to remove, so a real film may be less pure, or that solid."}}